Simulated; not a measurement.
{"formula": "V3Rh7", "space_group": "C2/m", "property": "electric field gradients and quadrupole couplings", "method": {"name": "r²SCAN", "program": "dft", "known_error": "In our tests on 74 crystals, 83 quadrupole couplings of various elements lay typically 10% from the measured ones, and within 25% four times in five, though small ones can be far off."}, "notes": ["The gradients are for atoms at rest. Vzz is the tensor's principal value of largest size. A coupling is the size of eQVzz/h, for the isotope's tabulated quadrupole moment Q (Stone, IAEA, INDC(NDS)-0833, 2021). A site's number counts its element's sites in the structure's order."], "caution": "Some of these results are doubtful; see the notes after them.", "structure": {"cell": {"a": 13.712, "b": 3.784, "c": 5.331, "beta": 102.93}, "sites": [["V", "2a", 0, 0, 0], ["V", "4i", 0.1943, 0, 0.6211], ["Rh", "2c", 0, 0, 0.5], ["Rh", "4i", 0.2037, 0, 0.1199], ["Rh", "4i", 0.3952, 0, 0.6846], ["Rh", "4i", 0.4022, 0, 0.1919]], "relaxed_in": "r²SCAN", "starting_structure": "a calculated one from the Alexandria database"}, "values": {"sites": {"V1": {"Vzz_1e21_V_per_m2": -1.43, "asymmetry": 0.09, "Vzz_axis": "along a", "isotope": "51V", "quadrupole_coupling_size_MHz": 1.8, "highest_NQR_line_MHz": 0.386}, "V2": {"Vzz_1e21_V_per_m2": 0.81, "asymmetry": 0.51, "Vzz_axis": "towards a neighbouring Rh", "isotope": "51V", "quadrupole_coupling_size_MHz": 1.02, "highest_NQR_line_MHz": 0.213}, "Rh1": {"Vzz_1e21_V_per_m2": -3.07, "asymmetry": 0.87}, "Rh2": {"Vzz_1e21_V_per_m2": 2.06, "asymmetry": 0.6}, "Rh3": {"Vzz_1e21_V_per_m2": -2.35, "asymmetry": 0.27}, "Rh4": {"Vzz_1e21_V_per_m2": -2.66, "asymmetry": 0.5}}}, "ground_state": {"method": "r²SCAN", "program": "dft", "energy_above_hull_meV_per_atom": 24, "magnetic_order": "none"}, "notes_on_the_results": {"notes": ["By Löwdin's projections, V1's d orbitals hold 3.77 electrons, and dxy + dx²−y² − (dxz + dyz)/2 − dz² is −0.10, with z along the axis of Vzz; V2's d orbitals hold 3.78 electrons, and dxy + dx²−y² − (dxz + dyz)/2 − dz² is +0.02, with z along the axis of Vzz. These counts move charge from anions to cations, so they compare only between sites with like neighbours, and to about 0.03 electron. A positive imbalance makes Vzz more positive, but uneven p orbitals, which aren't counted, often outweigh it.", "At Rh1, Rh2, Rh3 and Rh4, a coarser mesh of k-points may change the gradient by up to a quarter, or by 0.04 × 10²¹ V/m² where it is small.", "Where the asymmetry is near 1, Vzz's sign and axis say little."]}, "run_times": {"this_property": ["r²SCAN single point with electric field gradients, 2 runs (10 atoms): 32 s (1,500 k-points) and 69 s (3,240 k-points) on 16 vCPUs (AMD EPYC).", "r²SCAN single point (10 atoms, 756 k-points): 26 s on 16 vCPUs (AMD EPYC).", "Together these used 34 vCPU-minutes."]}}